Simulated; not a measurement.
{"formula": "La2AuGa2", "space_group": "C2/m", "property": "Mössbauer parameters", "of": {"nucleus": "197Au"}, "method": {"name": "r²SCAN", "program": "dft", "known_error": "Those of linear gold(I) were 11 to 38% too small, and those of square-planar gold(III) up to 1.9 mm/s off, most of all where the measured one is near zero."}, "notes": ["Spin–orbit coupling is left out, which can move the gradients at and beside Au. In our tests it moved some heavy elements' by next to nothing, and Bi's in Bi₂Se₃ by over half.", "The line was fitted to shifts from −1.47 to +2.45 mm/s, so one outside that range may be further off."], "values": {"sites": {"Au": {"isomer_shift_mm_per_s": null, "quadrupole_splitting_mm_per_s": 3.41, "Vzz_1e21_V_per_m2": 31.7, "asymmetry": 0.3, "Vzz_axis": "at 90° to its shortest bond (to Ga)"}}}, "structure": {"cell": {"a": 11.091, "b": 4.604, "c": 11.45, "beta": 119.46}, "sites": [["La", "4i", 0.0379, 0, 0.3384], ["La", "4i", 0.195, 0, 0.1128], ["Au", "4i", 0.2601, 0, 0.6658], ["Ga", "4i", 0.3693, 0, 0.4382], ["Ga", "4i", 0.4825, 0, 0.1055]], "relaxed_in": "r²SCAN", "starting_structure": "a calculated one from the Alexandria database"}, "ground_state": {"method": "r²SCAN", "program": "dft", "energy_above_hull_meV_per_atom": 64, "magnetic_order": "none"}, "notes_on_the_results": {"notes": ["The parameters are for atoms at rest. Velocities are for the γ ray of 77.3 keV. The splitting has the sign of eQVzz, for the ground level's tabulated quadrupole moment Q of +547 mb (Stone, IAEA, INDC(NDS)-0833, 2021).", "At Au the isomer shift comes out as +4.83 mm/s.", "By Löwdin's projections in the DFT code, Au's d orbitals hold 9.53 electrons, and dxy + dx²−y² − (dxz + dyz)/2 − dz² is −0.04, with z along the axis of Vzz. These counts move charge from anions to cations, so they compare only between sites with like neighbours, and to about 0.03 electron. A positive imbalance makes Vzz more positive, but uneven p orbitals, which aren't counted, often outweigh it.", "The isomer shift is against a source in Pt, from the density at the nucleus by a straight line that is fitted to the measured shifts of 12 sites. It misses those by nearly a fifth of their range, so the shift isn't given as a value."]}, "run_times": {"this_property": ["r²SCAN single point with electric field gradients (10 atoms, 1,620 k-points): 52 s on 16 vCPUs (Intel Xeon).", "r²SCAN single point with electric field gradients on a coarser k-mesh as a check (10 atoms, 980 k-points): 76 s on 16 vCPUs (Intel Xeon).", "r²SCAN single point (10 atoms, 450 k-points): 25 s on 16 vCPUs (AMD EPYC).", "Together these used 41 vCPU-minutes."]}}